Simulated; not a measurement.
{"formula": "Ta2Ru3Sn2", "space_group": "R3m", "property": "Seebeck coefficient against doping and temperature", "of": {"carriers": "electrons"}, "method": {"name": "Boltzmann equation at a constant relaxation time, on r²SCAN's bands with spin–orbit coupling", "program": "The DFT code and BoltzTraP2 26.3.1", "known_error": "In our tests on 18 doped crystals with gaps under 1 eV in r²SCAN, it missed 76 measured coefficients by 24 μV/K in the median, and nine in ten by under 100."}, "notes": ["BoltzTraP2 interpolated the bands from 229 k-points that symmetry leaves distinct, and misses further points near the edges by about 2 meV.", "In an intermetallic compound of a transition metal, HSE06 can make the gap far too wide.", "The undoped values hang on the gap, and the coefficient above all on the assumption that electrons and holes have the same relaxation time. At 300 K they hold only for a perfect crystal, since a real one's defects can outnumber so few carriers.", "Each mass is that of one parabolic band with as many electrons and the same conductivity or Seebeck coefficient. Those are of the electrons alone, and count the undoped crystal's own among them.", "The values without an axis are for grains of all orientations side by side.", "While one sign of carrier conducts, the coefficient depends on how the relaxation time changes with energy, and not on its length. The second set of values has scattering in proportion to the density of states, which in doped crystals missed measurements by more, nearly always falling short, and sometimes had the wrong sign.", "The highest power factor is sought among the dopings of 10¹⁷ to 10²¹ per cm³ that give the coefficient the carriers' own sign, and leave the Fermi level within 0.5 eV of the gap.", "Doping only moves the Fermi level in the static crystal's bands, which is crude at 10²¹ per cm³. Phonon drag and polarons are left out, and whether the crystal can be so doped or so heated isn't calculated.", "The remaining notes are on the crystal's structure and ground state.", "In an intermetallic compound, boride, carbide or silicide of a transition metal, the gap in r²SCAN can be too wide as well as too narrow."], "caution": "Some of these results are doubtful; see the notes after them.", "values": {"net_doping_per_cm3": [1e+18, 1e+19, 1e+20, 1e+21], "seebeck_coefficient_microvolt_per_K": {"300 K": [-455, -261, -98, -35], "600 K": [-337, -352, -175, -68], "900 K": [-38, -194, -239, -105]}, "seebeck_coefficient_with_scattering_by_density_of_states_microvolt_per_K": {"300 K": [-400, -209, -57, 65], "600 K": [-373, -290, -111, 36], "900 K": [-174, -238, -164, -2]}, "seebeck_coefficient_by_axis_microvolt_per_K": {"a": {"300 K": [-454, -260, -97, -34], "600 K": [-314, -349, -172, -69], "900 K": [15, -156, -236, -107]}, "c": {"300 K": [-456, -262, -100, -37], "600 K": [-374, -356, -179, -68], "900 K": [-136, -256, -243, -102]}}, "conductivity_over_relaxation_time_1e18_per_ohm_m_s": {"300 K": [0.079, 0.79, 7.2, 34], "600 K": [0.11, 0.66, 5.9, 29], "900 K": [0.69, 0.83, 4.0, 22]}, "conductivity_over_relaxation_time_by_axis_1e18_per_ohm_m_s": {"a": {"300 K": [0.072, 0.72, 6.5, 29], "600 K": [0.1, 0.59, 5.3, 25], "900 K": [0.67, 0.77, 3.6, 20]}, "c": {"300 K": [0.094, 0.93, 8.5, 45], "600 K": [0.13, 0.79, 7.2, 36], "900 K": [0.73, 0.94, 4.9, 28]}}, "undoped_seebeck_coefficient_microvolt_per_K": {"300 K": -313, "600 K": -127, "900 K": -16}, "undoped_seebeck_coefficient_with_scattering_by_density_of_states_microvolt_per_K": {"300 K": -407, "600 K": -277, "900 K": -162}, "undoped_seebeck_coefficient_by_axis_microvolt_per_K": {"a": {"300 K": -363, "600 K": -86, "900 K": 38}, "c": {"300 K": -243, "600 K": -196, "900 K": -117}}, "undoped_conductivity_over_relaxation_time_1e18_per_ohm_m_s": {"300 K": 0.00031, "600 K": 0.083, "900 K": 0.68}, "undoped_conductivity_over_relaxation_time_by_axis_1e18_per_ohm_m_s": {"a": {"300 K": 0.00027, "600 K": 0.078, "900 K": 0.67}, "c": {"300 K": 0.00039, "600 K": 0.093, "900 K": 0.71}}, "undoped_carriers_of_each_sign_per_cm3": {"300 K": 2600000000000000.0, "600 K": 8.1e+17, "900 K": 8.7e+18}, "fermi_level_above_the_conduction_band_bottom_eV": {"300 K": [-0.07, -0.01, 0.09, 0.3], "600 K": [-0.19, -0.08, 0.06, 0.26], "900 K": [-0.21, -0.17, -0.02, 0.21]}, "conductivity_mass_in_electron_masses": {"300 K": [0.35, 0.36, 0.39, 0.82], "600 K": [0.43, 0.43, 0.48, 0.98], "900 K": [0.65, 0.65, 0.71, 1.3]}, "seebeck_mass_in_electron_masses": {"300 K": [0.74, 0.74, 0.76, 1.2], "600 K": [0.79, 0.8, 0.83, 1.2], "900 K": [0.97, 0.97, 1.0, 1.3]}, "highest_power_factor_over_relaxation_time_1e10_W_per_m_K2_s": {"300 K": 7.4, "600 K": 18, "900 K": 29}, "doping_at_that_power_factor_per_cm3": {"300 K": 5e+19, "600 K": 1e+20, "900 K": 4e+20}, "seebeck_coefficient_at_that_power_factor_microvolt_per_K": {"300 K": -137, "600 K": -150, "900 K": -158}, "gap_of_these_bands_eV": 0.46}, "structure": {"cell": {"a": 4.431, "c": 21.524}, "sites": [["Ta", "3a", 0, 0, 0], ["Ta", "3a", 0, 0, 0.4939], ["Ru", "3a", 0, 0, 0.1239], ["Ru", "3a", 0, 0, 0.6198], ["Ru", "3a", 0, 0, 0.8724], ["Sn", "3a", 0, 0, 0.254], ["Sn", "3a", 0, 0, 0.743]], "relaxed_in": "r²SCAN", "starting_structure": "a calculated one from the Open Quantum Materials Database"}, "ground_state": {"method": "r²SCAN", "program": "dft", "energy_above_hull_meV_per_atom": 0, "magnetic_order": "none"}, "notes_on_the_results": {"notes": ["The undoped crystal's own electrons and holes change the coefficient by 10 μV/K or more up to 10¹⁸ per cm³ at 600 K and up to 10¹⁹ at 900 K, and the second set's often at heavier doping and lower temperature too. Those values hang on the gap, and on giving electrons and holes the same relaxation time. HSE06 gives these bands a gap of 0.84 eV.", "The bands have a gap of 0.46 eV, against a gap of 0.49 eV without spin–orbit coupling.", "Within 0.3 eV of their bottom, the conduction bands have minima at the zone-boundary point k = (0, 0.5, 1) (3 valleys). Here k is in the reciprocal axes of the conventional cell. Valleys with a barrier of under 15 meV between them count as one."]}, "run_times": {"this_property": ["r²SCAN+SOC single point with band energies, 3 runs (7 atoms, 196 k-points): from 16 s (bands at 42 k-points) to 23 s (bands at 118 k-points) on 16 vCPUs (AMD EPYC), summing to 62 s.", "BoltzTraP2, band interpolation and Boltzmann transport (7 atoms, 18 bands, 229 irreducible k-points): 8 s on 4 vCPUs (Intel Xeon).", "BoltzTraP2, band interpolation and search for valleys (7 atoms, 18 bands, 229 irreducible k-points): 4 s on 4 vCPUs (AMD EPYC).", "Together these used 17 vCPU-minutes."]}}